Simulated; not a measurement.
{"formula": "Y2SnP", "space_group": "R-3m", "property": "Bader charges", "method": {"name": "r²SCAN+rVV10, with Bader's analysis of the density", "program": "our DFT code", "known_error": "In our tests on over 100 crystals, our DFT code's and VASP's mean charges of an element differed by 0.01 e in the median, and by about 0.3 e at most, in perchlorates, where our DFT code's match a calculation with all the electrons."}, "notes": ["A Bader charge is not an oxidation state: in a salt it's usually smaller, and in an alloy it also counts how the atoms share the space.", "Our own script averages the atoms' charges, and gives any maximum of the density on a bond between two like atoms of a non-metal or metalloid to those atoms.", "Electrons between the atoms, as in an electride, count as an atom's unless the density has a maximum there.", "The values leave out spin–orbit coupling."], "structure": {"cell": {"a": 3.955, "c": 22.796}, "sites": [["Y", "6c", 0, 0, 0.2367], ["Sn", "3a", 0, 0, 0], ["P", "3b", 0, 0, 0.5]], "relaxed_in": "r²SCAN+rVV10", "starting_structure": "a calculated one from the Alexandria database"}, "values": {"mean_charges_e": {"Y": 1.7, "Sn": -1.44, "P": -1.96}, "mean_basin_volumes_Å3": {"Y": 16.3, "Sn": 39.9, "P": 30.3}}, "ground_state": {"method": "r²SCAN+rVV10", "program": "our DFT code", "energy_above_hull_meV_per_atom": 74, "magnetic_order": "none"}, "run_times": {"this_property": ["Our DFT code, r²SCAN+rVV10 single point with Bader charges (4 atoms, 2,646 k-points): 14 s on 4 vCPUs (AMD EPYC)."]}}